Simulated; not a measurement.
{"material": "amorphous SiO₂/largely crystalline HfO₂ with an oxide layer of 75% Sr and 25% Li", "family": "dipole layers between amorphous silica and largely crystalline hafnia", "design": {"dopant": "Sr", "codopant": "Li", "share": 25}, "added_cations_1e14_per_cm2": {"Li": 1.81, "Sr": 5.44}, "method": "Learned potentials made this structure. NEP89 quenched the two films, and PET-MAD relaxed them, and then, with every mass set to 25 u, melted the middle of the stack at 5000 K, held it at 3200 K for 4.5 ps, cooled it to 1400 K in 9 ps and then to 100 K, and relaxed it. r²SCAN at 500 eV (PAW, Γ point, dipole correction) then relaxed it for up to 12 steps, towards 0.12 eV/Å. Atoms tagged 0 stayed where the potentials put them, and those tagged 2 moved as one body. The undoped stacks' and crystalline oxides' values were calculated beforehand in the DFT code, with the same PAW files. A threshold shift is the vacuum step of a blank, which is the same stack with a layer of HfO₂, less this stack's.", "check_against_measurements": "This method missed its check: for six elements, differences between mean shifts were 0.32 V off, where 0.25 was allowed and predicting no change gives 0.44. That supports a large change's direction, and not its size. The other quantities are unchecked. No measured shift was compared for Li. Measured with Sr alone, in other stacks: the most negative of five caps of unknown dose (Kirsch et al., Applied Physics Letters, 2008), whose shifts were 0.25 to 0.6 V in size (Sivasubramani et al., VLSI Symposium 2007).", "limits": "There is no silicon channel, gate metal or fixed charge, and the layer was put at the interface by hand. The potentials have no explicit long-range electrostatics. PET-MAD's energies favour large dipoles more than r²SCAN's do, so it probably exaggerates differences between layers. The slab's free faces can set its gap. The melt's height is fixed by an assumed volume for each oxide, which the added thickness mostly repeats.", "note": "This is one small glass. Its step scatters from glass to glass by 0.6 to 1.2 V, depending on the layer, so only the mean of many is a prediction. A state's shares are as the DFT code divides it among the atoms, and another division would give other shares.", "zero_of_the_shifts": "The blank only adds HfO₂ to HfO₂, which should shift nothing, yet its vacuum step lies 0.26 ± 0.05 V from that of the stack with no layer, for an unknown cause. So the zero of these shifts is unsure by about that much, and those from the blank were mostly more negative than the measured ones.", "threshold_shift_of_all_cells_V": {"mean": -1.219, "standard_error": 0.075, "cells": 128, "mean_from_the_stack_with_no_layer": -0.954}, "r2SCAN": {"vacuum_step_hafnia_less_silica_eV": -1.649, "slab_gap_eV": 3.463, "highest_filled_state_shares": {"O": 0.94, "Si": 0.05, "Hf": 0.0, "Sr": 0.01, "Li": 0.0}, "lowest_empty_state_shares": {"O": 0.39, "Si": 0.0, "Hf": 0.61, "Sr": 0.0, "Li": 0.0}, "threshold_shift_V": 0.156, "largest_force_left_eV_per_angstrom": 0.383, "dopants": {"Li": {"effective_coordination_number": 3.27, "oxygen_bond_angstrom": 1.984, "share_of_its_oxygens_on_Si": 0.5, "share_of_its_oxygens_on_Hf": 0.75}, "Sr": {"effective_coordination_number": 4.9, "oxygen_bond_angstrom": 2.519, "share_of_its_oxygens_on_Si": 0.54, "share_of_its_oxygens_on_Hf": 0.54}}, "Si_O_Si_bridges": 43, "oxygens_on_one_Si": 10, "O_O_bonds": 0}, "HSE06_on_that_structure": {"vacuum_step_hafnia_less_silica_eV": -1.805, "slab_gap_eV": 4.511}, "structure_from_the_learned_potentials": {"cell_angstrom": [10.5, 10.5, 29.0], "elements": "O Si Si O O Si Si O O Si O O Si O O O O O Si O O O O O O O O O Si O O Si O O O Si Si O O O Si O O O Si O O Si O O Si Si Si O Si O O O O Si O O Si Si Si O Si Si O O O O Hf Hf O Hf Hf O O O Hf Hf O O O O O O O O O O Hf O O O Hf Hf Hf O O O O O O Hf O Hf O O O O O O O O O Hf Hf Hf O O O Hf O O O Hf O O Hf Hf Hf O O Hf O O Hf O O Hf O Hf O O Sr Sr O O Sr Sr O Li Li Sr O O Sr", "tags": "100010111110100100110000101010101110111100001000010111000110101000100110121112112212122212122221121221112221121211222221211111121211212222111122111111111111111", "positions_angstrom": [[10.299, 0.235, 9.936], [2.773, 7.508, 6.248], [5.548, 6.995, 7.052], [3.584, 1.217, 7.993], [2.667, 1.164, 10.546], [3.217, 6.475, 8.758], [10.376, 5.151, 10.773], [2.772, 2.995, 12.457], [4.374, 9.81, 9.656], [4.364, 6.311, 16.06], [8.442, 2.511, 9.289], [2.497, 7.604, 7.847], [2.341, 1.414, 12.11], [8.548, 8.969, 6.09], [0.393, 4.509, 6.826], [10.018, 9.402, 12.148], [6.854, 7.806, 7.564], [10.115, 5.268, 9.189], [3.932, 0.798, 9.515], [4.382, 8.204, 12.306], [9.142, 8.653, 8.66], [6.147, 5.694, 6.29], [2.276, 0.732, 5.86], [8.913, 0.657, 7.627], [1.381, 4.596, 10.987], [10.33, 0.14, 5.482], [2.905, 0.439, 13.214], [8.212, 4.478, 7.533], [9.987, 0.471, 11.476], [4.796, 1.503, 5.71], [9.26, 4.085, 11.372], [2.027, 4.667, 6.78], [3.06, 6.863, 10.315], [7.006, 9.03, 14.739], [6.737, 3.618, 10.821], [0.05, 9.358, 9.08], [5.391, 3.463, 9.772], [0.652, 1.297, 12.285], [8.723, 1.568, 11.771], [1.74, 7.885, 12.472], [6.69, 4.342, 6.991], [7.545, 0.778, 5.366], [4.416, 7.71, 6.095], [2.776, 3.269, 6.37], [6.557, 7.414, 14.607], [5.593, 3.934, 8.133], [2.401, 5.958, 5.812], [9.656, 5.201, 7.642], [9.346, 6.672, 7.031], [4.901, 7.502, 15.063], [8.824, 0.057, 6.095], [2.902, 4.376, 11.579], [0.376, 8.042, 11.602], [0.802, 8.363, 10.078], [1.202, 10.078, 6.187], [2.55, 5.073, 8.268], [4.798, 6.534, 8.412], [10.122, 6.588, 11.54], [4.13, 4.265, 10.47], [6.364, 1.635, 6.123], [5.073, 1.912, 9.943], [6.475, 1.238, 7.706], [8.245, 2.917, 10.82], [3.366, 1.736, 6.477], [7.773, 1.135, 8.689], [0.888, 9.844, 7.778], [3.219, 7.223, 11.928], [8.456, 7.984, 7.355], [6.737, 3.186, 5.878], [3.232, 5.662, 12.528], [7.453, 0.112, 9.855], [1.851, 8.677, 5.594], [4.768, 3.381, 19.506], [4.616, 2.152, 23.208], [3.091, 7.255, 19.719], [8.086, 3.669, 19.453], [1.214, 8.548, 19.476], [2.864, 1.004, 23.632], [1.592, 1.744, 18.455], [5.122, 4.963, 15.514], [2.862, 10.07, 22.105], [6.368, 10.068, 22.103], [3.007, 0.501, 16.047], [4.615, 3.405, 21.626], [9.594, 10.488, 15.765], [6.367, 8.696, 23.573], [9.865, 8.694, 23.584], [8.126, 8.657, 21.621], [4.779, 9.642, 17.836], [2.863, 6.256, 23.633], [6.317, 9.968, 19.953], [4.615, 0.681, 21.817], [9.863, 4.815, 22.109], [8.115, 5.933, 21.813], [6.366, 1.003, 23.631], [2.858, 9.78, 19.878], [8.052, 8.832, 19.46], [4.615, 7.403, 23.205], [8.548, 8.734, 16.164], [1.107, 8.657, 21.621], [8.117, 3.407, 21.624], [9.933, 9.546, 19.971], [6.543, 7.453, 19.483], [4.309, 1.568, 18.75], [1.114, 0.684, 21.816], [2.862, 4.816, 22.111], [4.614, 5.93, 21.818], [6.603, 3.8, 16.131], [6.329, 4.641, 20.012], [6.366, 3.445, 23.579], [2.818, 4.37, 19.979], [8.117, 0.684, 21.813], [10.057, 7.819, 15.427], [9.841, 4.639, 19.98], [1.114, 3.406, 21.629], [2.861, 8.696, 23.573], [6.365, 6.255, 23.632], [8.117, 2.151, 23.207], [6.365, 4.817, 22.108], [2.766, 5.812, 18.307], [4.616, 8.655, 21.621], [1.024, 6.956, 18.37], [0.238, 2.298, 16.133], [6.172, 0.703, 18.136], [6.213, 1.858, 16.448], [8.742, 7.738, 17.966], [7.994, 10.248, 17.867], [8.116, 7.403, 23.204], [1.274, 4.411, 17.843], [9.861, 3.443, 23.583], [10.293, 0.974, 17.48], [2.962, 0.273, 17.985], [1.112, 7.404, 23.206], [4.198, 4.174, 17.837], [9.862, 6.251, 23.633], [9.865, 10.065, 22.107], [9.865, 1.0, 23.634], [1.112, 5.932, 21.817], [4.792, 8.316, 19.436], [7.336, 6.851, 15.938], [6.653, 2.248, 19.294], [0.905, 3.374, 19.454], [2.865, 3.446, 23.584], [1.114, 2.15, 23.211], [2.777, 5.983, 16.159], [7.697, 3.714, 14.569], [2.582, 3.158, 16.107], [9.95, 5.87, 16.883], [7.792, 4.474, 17.608], [4.633, 6.797, 17.633], [4.68, 9.982, 14.448], [1.201, 9.443, 14.844], [9.575, 2.29, 18.892], [6.857, 6.496, 17.857], [7.222, 4.983, 13.161], [9.258, 1.968, 14.316], [1.096, 9.783, 17.772], [6.842, 6.722, 13.23], [6.139, 8.719, 10.495]]}, "structure_after_r2SCAN": {"cell_angstrom": [10.5, 10.5, 29.0], "elements": "O Si Si O O Si Si O O Si O O Si O O O O O Si O O O O O O O O O Si O O Si O O O Si Si O O O Si O O O Si O O Si O O Si Si Si O Si O O O O Si O O Si Si Si O Si Si O O O O Hf Hf O Hf Hf O O O Hf Hf O O O O O O O O O O Hf O O O Hf Hf Hf O O O O O O Hf O Hf O O O O O O O O O Hf Hf Hf O O O Hf O O O Hf O O Hf Hf Hf O O Hf O O Hf O O Hf O Hf O O Sr Sr O O Sr Sr O Li Li Sr O O Sr", "tags": "100010111110100100110000101010101110111100001000010111000110101000100110121112112212122212122221121221112221121211222221211111121211212222111122111111111111111", "positions_angstrom": [[10.332, 0.239, 9.927], [2.773, 7.508, 6.248], [5.548, 6.995, 7.052], [3.584, 1.217, 7.993], [2.676, 1.234, 10.441], [3.217, 6.475, 8.758], [10.412, 5.144, 10.753], [2.851, 3.006, 12.429], [4.389, 9.797, 9.673], [5.31, 7.593, 15.243], [8.487, 2.515, 9.241], [2.497, 7.604, 7.847], [2.473, 1.418, 12.021], [8.548, 8.969, 6.09], [0.393, 4.509, 6.826], [10.129, 9.42, 12.103], [6.854, 7.806, 7.564], [10.115, 5.268, 9.189], [3.96, 0.778, 9.494], [4.552, 7.929, 12.145], [9.142, 8.653, 8.66], [6.147, 5.694, 6.29], [2.276, 0.732, 5.86], [8.913, 0.657, 7.627], [1.385, 4.513, 10.946], [10.33, 0.14, 5.482], [3.325, 0.506, 12.986], [8.212, 4.478, 7.533], [10.08, 0.472, 11.486], [4.796, 1.503, 5.71], [9.294, 4.094, 11.331], [2.027, 4.667, 6.78], [2.969, 6.71, 10.308], [7.988, 10.308, 14.072], [6.772, 3.578, 10.768], [0.05, 9.358, 9.08], [5.426, 3.435, 9.751], [0.816, 1.278, 12.23], [8.847, 1.62, 11.744], [1.864, 7.883, 12.378], [6.69, 4.342, 6.991], [7.545, 0.778, 5.366], [4.416, 7.71, 6.095], [2.776, 3.269, 6.37], [7.366, 8.767, 13.933], [5.593, 3.934, 8.133], [2.401, 5.958, 5.812], [9.656, 5.201, 7.642], [9.346, 6.672, 7.031], [5.761, 8.965, 14.434], [8.824, 0.057, 6.095], [2.918, 4.346, 11.484], [0.436, 8.06, 11.612], [0.78, 8.309, 10.049], [1.202, 10.078, 6.187], [2.55, 5.073, 8.268], [4.798, 6.534, 8.412], [10.19, 6.557, 11.608], [4.17, 4.256, 10.436], [6.364, 1.635, 6.123], [5.094, 1.893, 9.953], [6.475, 1.238, 7.706], [8.291, 2.911, 10.772], [3.366, 1.736, 6.477], [7.773, 1.135, 8.689], [0.888, 9.844, 7.778], [3.268, 7.123, 11.868], [8.456, 7.984, 7.355], [6.737, 3.186, 5.878], [3.18, 5.568, 12.543], [7.454, 0.174, 9.894], [1.851, 8.677, 5.594], [5.822, 4.514, 18.674], [5.664, 3.247, 22.376], [4.07, 8.348, 18.918], [9.119, 4.76, 18.659], [2.309, 9.63, 18.649], [3.912, 2.098, 22.8], [2.495, 2.708, 17.847], [6.069, 6.309, 14.626], [3.91, 11.164, 21.273], [7.416, 11.162, 21.271], [4.215, 2.212, 15.418], [5.663, 4.5, 20.794], [10.796, 11.21, 15.191], [7.415, 9.79, 22.741], [10.914, 9.789, 22.752], [9.174, 9.752, 20.789], [5.767, 10.8, 16.964], [3.911, 7.351, 22.801], [7.336, 11.082, 19.126], [5.663, 1.775, 20.985], [10.911, 5.909, 21.277], [9.163, 7.027, 20.981], [7.414, 2.098, 22.799], [3.948, 10.874, 19.088], [9.066, 9.944, 18.668], [5.663, 8.497, 22.373], [9.556, 9.663, 15.408], [2.155, 9.751, 20.789], [9.166, 4.502, 20.792], [11.008, 10.683, 19.072], [7.515, 8.604, 18.69], [5.382, 2.656, 18.132], [2.162, 1.778, 20.984], [3.91, 5.91, 21.279], [5.662, 7.024, 20.986], [7.316, 4.97, 15.52], [7.364, 5.754, 19.221], [7.415, 4.539, 22.747], [3.89, 5.48, 19.097], [9.165, 1.778, 20.981], [10.825, 8.427, 14.692], [10.885, 5.773, 19.12], [2.162, 4.5, 20.797], [3.909, 9.79, 22.741], [7.413, 7.349, 22.8], [9.165, 3.245, 22.375], [7.413, 5.911, 21.276], [3.746, 6.922, 17.48], [5.664, 9.75, 20.789], [2.035, 8.033, 17.521], [0.924, 3.27, 15.537], [7.206, 1.808, 17.34], [7.31, 2.879, 15.608], [9.717, 8.761, 17.23], [9.059, 11.396, 17.131], [9.165, 8.497, 22.372], [2.343, 5.431, 16.992], [10.909, 4.537, 22.751], [11.255, 1.86, 16.845], [4.015, 1.528, 17.223], [2.16, 8.498, 22.374], [5.456, 5.217, 16.889], [10.91, 7.346, 22.802], [10.913, 11.159, 21.275], [10.913, 2.094, 22.802], [2.161, 7.026, 20.986], [5.764, 9.454, 18.595], [8.097, 8.05, 15.2], [7.69, 3.375, 18.439], [1.905, 4.431, 18.637], [3.913, 4.54, 22.752], [2.162, 3.244, 22.379], [3.7, 7.33, 15.34], [8.558, 4.921, 14.072], [3.167, 4.309, 14.928], [10.803, 6.706, 16.292], [8.662, 5.626, 16.881], [5.574, 7.932, 16.864], [5.646, 11.496, 14.003], [2.421, 9.46, 14.538], [10.574, 3.376, 18.189], [7.835, 7.585, 17.136], [8.355, 6.357, 12.885], [9.656, 2.744, 13.976], [2.344, 10.772, 16.923], [7.542, 8.063, 12.535], [6.247, 8.655, 10.451]]}, "run_times": ["melt and quench of 2 cells with the learned potential PET-MAD, 64 runs (159 atoms): 2,457 to 6,247 s each on 4 vCPUs (AMD EPYC, Intel Xeon).", "r²SCAN relaxation, 128 runs (159 atoms): 148 to 805 s each on 16 vCPUs (AMD EPYC, Intel Xeon).", "HSE06 single point, 4 runs (159 atoms): 485 to 818 s each on 16 vCPUs (AMD EPYC, Intel Xeon)."]}